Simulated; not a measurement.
{"what": "The passage of one Ne atom from the gas through monolayer 1H-WSe₂ with two Se vacancies, one in each face and as close as they can be.", "series": ["Gases through monolayer 1H-WSe₂ with two Se vacancies, one in each face and as close as they can be (the gas changes)", "Ne through openings in monolayer 1H-WSe₂ (the opening changes)", "Ne through sheets with two chalcogen vacancies, one in each face and as close as they can be (the sheet changes)"], "method": "Plane-wave PAW DFT in VASP 6.6.1, with Gaussian smearing of 0.01 eV, and a correction of the energy for the cell's dipole. Structures, and every value that names no other method, are from r²SCAN+rVV10 on Γ alone, at its own lattice constant. Structures, paths and vibrations are on quicker settings (450 eV, coarser grids and softer datasets), and the values under energies are single points at 500 eV. At each minimum and top the next lower total moment was tried too. So was the next higher, if the free guest and the empty sheet have that much, if moments were opposed, or if the gap for turning a spin was under 1.2 eV. Where a low-lying state had two or more unpaired electrons on separate atoms, one start with those opposed was tried as well. The values of HSE06+D3(BJ), rev-vdW-DF2, RPBE+D3(0) are single points at those structures, from r²SCAN+rVV10's lowest spin state and any of another total within 0.4 eV, and not their own minima or saddles. D3 is added by the library dftd3, with no three-body term. Each value under energies includes the change that r²SCAN+rVV10 gave on a shifted 2×2 k-mesh. The periodic cell is neutral, with one guest, and the sheet free-standing, with no substrate or field. Spin is collinear, with no spin–orbit coupling. Energies are static, with no zero-point or thermal terms, except where they say so.", "search": "The learned potential PET-MAD-S 1.6 proposed the structures. It relaxed the gas from 36 random places and turns within the sheet, each at a fixed height and within 2.1 Å of the defect's middle, and from ten above it. From 6 of the lowest of those in which the gas and the sheet stayed whole, it pulled the gas out to both sides, which gave 6 whole ways through. r²SCAN+rVV10 followed the lowest 2 unlike ones from end to end, by our own optimiser: each image was relaxed across the path, with a spring to its proposed place, and the saddles of any highest humps were then converged with no spring. A saddle's order was tested only in the gas's own vibrations. Minima were relaxed in r²SCAN+rVV10 with every atom free and the cell fixed. No way was tried on which the gas comes out in pieces or changes atoms with the sheet, and reactions weren't searched for, so a lower route or minimum may exist.", "lab_check": "This kind missed four of its five marks against measurements, in r²SCAN+rVV10, one of them only for want of two rates. The barriers out of bilayer silica's cage for Ar, Kr and Xe are 1% under, 11% over and 22% over those that we infer from release temperatures on Ru (Zhong et al., Adv. Funct. Mater. 29, 1806583), so their rise from Ar to Xe is 57% too steep. Ten wells on graphene are 19% deeper in all than values scaled from graphite's, and neon's twice as deep. Three wells' heights are within 4%. Of twelve measured limits on rates through perfect sheets, ten are met, and for two we have no rate. We found no measured barrier for a known vacancy, boundary or hole, so those are unchecked.", "known_errors": "The search can miss a lower path or minimum. Eight random cases were searched again, harder and from another seed: seven gave the same within 2 meV, and one a top 16% higher. In cells 1.8 times as large, three cases on graphene and h-BN had tops and wells within 7%. The other functionals are at the main one's lattice constant, so part of their spread is strain. In graphene and h-BN, RPBE gains about 0.8 eV for each Å by which the sheet's bonds lengthen in all, which can be most of a low barrier, and rev-vdW-DF2 a third of that. On the chalcogenides that turns the relaxations' noise into up to 0.01 eV, or all of helium's well. ", "definitions": "Energies count from the free, relaxed gas and the empty sheet, unless they say otherwise. The path runs from above the sheet to below it. A height is that of the gas's centre of mass over the sheet's middle plane, as that lies about the opening. A well is a minimum in which the gas is whole, and none of its atoms lies within 1.2 times their covalent radii's sum of one of the sheet's. A minimum that fails that test counts as bonded, but for a noble gas's. The energy that is simply called the well's is that of the lowest before the path's first hump, or where the faces are alike, of any deeper one after its last, whose mirror image would come first. One within the opening is any between the first and last humps, and can lie outside the sheet. The contacts are the shortest, and the tightest for the atoms' covalent radii, and needn't be whole shells. An element's widening is the mean move, away from the gas and within the sheet's plane, of its atom that is nearest to the gas and any up to 0.3 Å further.", "empty_sheet": {"cell": "W27Se52", "lattice_constant_A": 3.304, "faces_are_alike": true, "widest_straight_channel_radius_to_the_nuclei_A": 1.79, "cell_moment_muB": 0, "gap_between_the_cells_levels_at_Γ_eV": {"r²SCAN+rVV10": 1.29, "HSE06+D3(BJ)": 1.69}, "about": "It was relaxed from the lowest form that an earlier search, in our DFT code, had found from starts near the plain cut. One whose atoms have hopped to other sites could be lower.", "largest_move_as_the_opening_relaxed_A": 0.29}, "free_gas": {"moment_muB": 0}, "energies": {"top_over_the_free_gas_eV": {"r²SCAN+rVV10": 4.75, "HSE06+D3(BJ)": 4.69, "rev-vdW-DF2": 4.9, "RPBE+D3(0)": 5.35}, "well_over_the_free_gas_eV": {"r²SCAN+rVV10": -0.086, "HSE06+D3(BJ)": -0.054, "rev-vdW-DF2": -0.06, "RPBE+D3(0)": -0.069}, "top_over_the_well_eV": {"r²SCAN+rVV10": 4.84, "HSE06+D3(BJ)": 4.75, "rev-vdW-DF2": 4.96, "RPBE+D3(0)": 5.42}}, "agreement": {"top_over_the_free_gas": "The 4 functionals span 0.66 eV (14% of r²SCAN+rVV10's value), and agree on the sign.", "well_over_the_free_gas": "The 4 functionals span 0.032 eV (37% of r²SCAN+rVV10's value), and agree on the sign."}, "the_gas's_vibrations_per_cm": {"about": "Harmonic, with the sheet held still, and negative where imaginary. Those under about 100 are within the noise.", "at_the_top": [171, 268], "along_the_path": -57}, "what_zero_point_energy_would_add_to_the_top_eV": 0.027, "rates": {"about": "Passages a second through one opening, from the gas at 1 bar, by harmonic transition-state theory with no tunnelling: the prefactor times exp(−top/kT). The prefactor has the ideal gas's free energy, and its vibrations and zero-point energy, free and at the top, with the sheet held still and soft or imaginary modes taken as at least 50 cm⁻¹. It counts one saddle, however many alike there are, and assumes that the opening is empty, so it's rough, by a factor of ten or more. A method whose rate would exceed that at which the gas arrives at the channel is left out.", "at_25_C": {"the_gas's_entropy_J_per_mol_K": 146, "log10_of_arrivals_per_s": 8.5, "log10_of_the_prefactor_per_s": 6.2, "log10_of_the_rate_per_s": {"r²SCAN+rVV10": -74.1, "HSE06+D3(BJ)": -73.1, "rev-vdW-DF2": -76.7, "RPBE+D3(0)": -84.3}, "spread_in_decades": 11.2}, "at_400_C": {"the_gas's_entropy_J_per_mol_K": 163, "log10_of_arrivals_per_s": 8.4, "log10_of_the_prefactor_per_s": 6.4, "log10_of_the_rate_per_s": {"r²SCAN+rVV10": -29.2, "HSE06+D3(BJ)": -28.7, "rev-vdW-DF2": -30.3, "RPBE+D3(0)": -33.7}, "spread_in_decades": 4.9}}, "well_before_the_top": {"height_A": 3.71, "from_the_axis_A": 0.05, "closest_contacts_A": ["Ne to W 4.03", "Ne to W 4.04", "Ne to W 4.06", "Ne to Se 3.73", "Ne to Se 3.74", "Ne to Se 3.76"], "bader_charge_e": -0.02, "largest_move_of_a_sheet_atom_A": 0.0, "cell_moment_muB": 0, "gap_between_the_cells_levels_at_Γ_eV": {"r²SCAN+rVV10": 1.29, "HSE06+D3(BJ)": 1.68}}, "top_of_the_path": {"height_A": -0.13, "from_the_axis_A": 1.03, "closest_contacts_A": ["Ne to W 2.38", "Ne to W 2.68", "Ne to W 2.68"], "bader_charge_e": -0.11, "widening_A": {"W": 0.84}, "largest_move_of_a_sheet_atom_A": 1.8, "sheet_bonds_opened": ["W–W from 2.80 to 4.90 Å", "W–W from 2.80 to 4.90 Å"], "sheet_bonds_made": ["Se–W from 4.41 to 2.69 Å", "Se–W from 4.41 to 2.68 Å"], "cell_moment_muB": 0, "gap_between_the_cells_levels_at_Γ_eV": {"r²SCAN+rVV10": 0.63, "HSE06+D3(BJ)": 0.83}, "energy_of_deforming_the_sheet_alone_eV": 3.65}, "path": {"about": "In r²SCAN+rVV10 on the quicker settings and the coarser mesh, with the smearing's entropy. Here energies count from the first image, in which the gas is already near the sheet, at about -0.04 eV from the free gas. The images include the saddles that were climbed. The others are only roughly relaxed, on springs, and can lie a few per cent over those. Of two humps that mirror each other only one was climbed. ", "images_height_A": [4.65, 4.12, 3.59, 3.15, 2.61, 2.26, 2.01, 2.12, 1.62, 1.06, 0.52, -0.13, -0.55, -1.08, -1.64, -2.14, -2.03, -2.27, -2.6, -3.13, -3.59, -4.12, -4.65], "images_eV": [0.0, -0.02, -0.03, 0.04, 0.44, 1.72, 3.27, 3.86, 3.95, 4.32, 4.46, 4.47, 4.46, 4.31, 3.93, 3.93, 3.19, 1.66, 0.43, 0.04, -0.03, -0.02, 0.0], "saddles": [{"height_A": -0.13, "eV": 4.47}], "other_paths_tops_eV": [4.47]}, "structures": {"about": "Cartesian positions in Å, from r²SCAN+rVV10, of the guest and then of 24 of the sheet's atoms about its way.", "cell": [[14.869, 8.585, 0.0], [-14.869, 8.585, 0.0], [0.0, 0.0, 17.0]], "empty": ["W 3.25 -1.88 0.00", "W 1.40 0.81 0.00", "Se 3.16 0.02 1.65", "Se 3.16 0.02 -1.65", "Se -4.94 2.85 1.66", "Se -4.94 2.85 -1.66", "W -1.40 0.81 0.00", "W -3.28 3.76 0.00", "Se -1.60 2.73 1.65", "Se -1.60 2.73 -1.65", "W 0.00 3.75 0.00", "Se 1.60 2.73 1.65", "Se 1.60 2.73 -1.65", "W 3.28 3.76 0.00", "W -1.62 -4.72 0.00", "W -3.25 -1.88 0.00", "Se -1.56 -2.75 1.65", "Se -1.56 -2.75 -1.65", "W 0.00 -1.62 0.00", "Se 1.56 -2.75 1.65", "Se 1.56 -2.75 -1.65", "W -4.90 0.95 0.00", "Se -3.16 0.02 1.65", "Se -3.16 0.02 -1.65"], "well_before_the_top": ["Ne -0.01 0.04 3.70", "W 3.25 -1.88 0.00", "W 1.40 0.81 0.00", "Se 3.16 0.02 1.65", "Se 3.16 0.02 -1.65", "Se -4.94 2.85 1.66", "Se -4.94 2.85 -1.66", "W -1.40 0.81 0.00", "W -3.28 3.76 0.00", "Se -1.59 2.73 1.65", "Se -1.60 2.73 -1.65", "W 0.00 3.75 0.00", "Se 1.59 2.73 1.65", "Se 1.60 2.73 -1.65", "W 3.28 3.76 0.00", "W -1.62 -4.72 0.00", "W -3.25 -1.88 0.00", "Se -1.56 -2.74 1.65", "Se -1.56 -2.75 -1.65", "W 0.00 -1.61 0.00", "Se 1.56 -2.74 1.65", "Se 1.56 -2.75 -1.65", "W -4.90 0.96 0.00", "Se -3.16 0.02 1.65", "Se -3.16 0.02 -1.65"], "top_of_the_path": ["Ne -0.89 0.52 -0.14", "W 3.46 -2.00 0.01", "W 1.78 0.46 0.01", "Se 3.38 -0.14 1.73", "Se 3.38 -0.14 -1.72", "Se -4.83 2.79 1.57", "Se -4.84 2.79 -1.59", "W -2.96 1.71 -0.02", "W -3.23 4.22 -0.01", "Se -1.66 3.03 1.68", "Se -1.66 3.06 -1.71", "W 0.00 3.84 -0.01", "Se 1.54 2.56 1.59", "Se 1.54 2.56 -1.59", "W 3.23 3.68 0.00", "W -1.57 -4.64 0.00", "W -3.33 -1.93 -0.01", "Se -1.45 -2.62 1.59", "Se -1.44 -2.62 -1.59", "W 0.49 -1.78 0.01", "Se 1.81 -2.86 1.73", "Se 1.81 -2.86 -1.72", "W -5.27 0.69 -0.01", "Se -3.45 -0.08 1.68", "Se -3.48 -0.09 -1.71"]}, "run_times": ["r²SCAN+rVV10 relaxations of the perfect sheet's unit in VASP, at eight lattice constants (3 atoms): 619 s on 32 vCPUs (AMD EPYC).", "r²SCAN+rVV10 relaxation in VASP, with any trials of other spin states, 5 runs (79 to 80 atoms): 455 to 4,539 s each on 32 vCPUs (AMD EPYC, Intel Xeon).", "a search for resting places and paths, by the learned potential PET-MAD-S 1.6 (80 atoms): 858 s on 8 vCPUs (AMD EPYC).", "r²SCAN+rVV10 relaxation of one image across its path, in VASP, 48 runs (80 atoms): 428 to 3,183 s each on 16 vCPUs (AMD EPYC, Intel Xeon).", "r²SCAN+rVV10 search for a saddle in VASP, with the guest's vibrations and any trials of other spin states there, 2 runs (80 atoms): 2,635 to 3,148 s each on 32 vCPUs (Intel Xeon).", "single points in VASP, with any trials of other spin states, by r²SCAN+rVV10, rev-vdW-DF2, RPBE+D3(0), 3 runs (79 to 80 atoms): 3,342 to 11,345 s each on 16 vCPUs (AMD EPYC).", "single points in VASP, with any trials of other spin states, by r²SCAN+rVV10, HSE06+D3(BJ), 3 runs (79 to 80 atoms): 2,160 to 7,031 s each on 32 vCPUs (AMD EPYC, Intel Xeon).", "single points in VASP, with any trials of other spin states, by r²SCAN+rVV10 (79 atoms): 4,419 s on 16 vCPUs (AMD EPYC).", "single points in VASP, with any trials of other spin states, by r²SCAN+rVV10, rev-vdW-DF2, RPBE+D3(0) (1 atoms): 363 s on 8 vCPUs (AMD EPYC).", "single points in VASP, with any trials of other spin states, by r²SCAN+rVV10, HSE06+D3(BJ) (1 atoms): 246 s on 8 vCPUs (AMD EPYC).", "single points in VASP, with any trials of other spin states, by r²SCAN+rVV10 (1 atoms): 58 s on 8 vCPUs (AMD EPYC)."]}